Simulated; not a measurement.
{"material": "amorphous SiO₂/largely crystalline HfO₂ with an oxide layer of 75% In and 25% Sr", "family": "dipole layers between amorphous silica and largely crystalline hafnia", "design": {"dopant": "In", "codopant": "Sr", "share": 25}, "added_cations_1e14_per_cm2": {"In": 5.44, "Sr": 1.81}, "method": "Learned potentials made this structure. NEP89 quenched the two films, and PET-MAD relaxed them, and then, with every mass set to 25 u, melted the middle of the stack at 5000 K, held it at 3200 K for 4.5 ps, cooled it to 1400 K in 9 ps and then to 100 K, and relaxed it. r²SCAN at 500 eV (PAW, Γ point, dipole correction) then relaxed it for up to 12 steps, towards 0.12 eV/Å. Atoms tagged 0 stayed where the potentials put them, and those tagged 2 moved as one body. The undoped stacks' and crystalline oxides' values were calculated beforehand in the DFT code, with the same PAW files. A threshold shift is the vacuum step of a blank, which is the same stack with a layer of HfO₂, less this stack's.", "check_against_measurements": "This method missed its check: for six elements, differences between mean shifts were 0.32 V off, where 0.25 was allowed and predicting no change gives 0.44. That supports a large change's direction, and not its size. The other quantities are unchecked. No measured shift was compared for In. Measured with Sr alone, in other stacks: the most negative of five caps of unknown dose (Kirsch et al., Applied Physics Letters, 2008), whose shifts were 0.25 to 0.6 V in size (Sivasubramani et al., VLSI Symposium 2007).", "limits": "There is no silicon channel, gate metal or fixed charge, and the layer was put at the interface by hand. The potentials have no explicit long-range electrostatics. PET-MAD's energies favour large dipoles more than r²SCAN's do, so it probably exaggerates differences between layers. The slab's free faces can set its gap. The melt's height is fixed by an assumed volume for each oxide, which the added thickness mostly repeats.", "note": "This is one small glass. Its step scatters from glass to glass by 0.6 to 1.2 V, depending on the layer, so only the mean of many is a prediction. A state's shares are as the DFT code divides it among the atoms, and another division would give other shares.", "zero_of_the_shifts": "The blank only adds HfO₂ to HfO₂, which should shift nothing, yet its vacuum step lies 0.26 ± 0.05 V from that of the stack with no layer, for an unknown cause. So the zero of these shifts is unsure by about that much, and those from the blank were mostly more negative than the measured ones.", "threshold_shift_of_all_cells_V": {"mean": -0.549, "standard_error": 0.076, "cells": 127, "mean_from_the_stack_with_no_layer": -0.278}, "r2SCAN": {"vacuum_step_hafnia_less_silica_eV": -0.794, "slab_gap_eV": 3.578, "highest_filled_state_shares": {"O": 0.94, "Si": 0.0, "Hf": 0.03, "In": 0.02, "Sr": 0.01}, "lowest_empty_state_shares": {"O": 0.58, "Si": 0.03, "Hf": 0.11, "In": 0.26, "Sr": 0.02}, "threshold_shift_V": -0.765, "largest_force_left_eV_per_angstrom": 0.469, "dopants": {"In": {"effective_coordination_number": 5.1, "oxygen_bond_angstrom": 2.153, "share_of_its_oxygens_on_Si": 0.21, "share_of_its_oxygens_on_Hf": 0.86}, "Sr": {"effective_coordination_number": 5.94, "oxygen_bond_angstrom": 2.573, "share_of_its_oxygens_on_Si": 0.5, "share_of_its_oxygens_on_Hf": 0.71}}, "Si_O_Si_bridges": 43, "oxygens_on_one_Si": 10, "O_O_bonds": 0}, "structure_from_the_learned_potentials": {"cell_angstrom": [10.5, 10.5, 29.0], "elements": "O O Si O O O O Si Si O O Si O O O Si O O Si Si Si O O Si O O O Si O O Si Si O O O O O Si Si O O O Si Si O O Si O O Si O O O O O O O O O Si O Si Si O O O O Si Si O O Si O Hf O Hf O Hf Hf O O Hf Hf O O O O Hf O O O O O O O Hf O Hf O Hf O Hf O O Hf O O Hf O O O Hf O Hf O O O O O Hf O O O Hf O O O O Hf Hf O Hf Hf Hf O O O Hf O O O O O Hf In Sr In O O O In In In O O O O O Sr O O O In", "tags": "0111010001010011100100100000110011000100101011101110101000011010111101111122111211212222112221121111121221112222222211111211121212211212222112221111111111111111111", "positions_angstrom": [[2.293, 9.936, 7.268], [7.928, 0.472, 9.814], [7.043, 8.097, 12.07], [3.893, 5.324, 12.944], [10.026, 10.475, 7.474], [9.686, 4.976, 15.201], [7.614, 9.796, 6.165], [3.198, 8.731, 6.674], [0.568, 2.601, 8.741], [1.882, 5.451, 14.706], [9.346, 1.275, 5.377], [5.728, 10.106, 12.261], [1.461, 1.271, 8.749], [9.196, 4.045, 5.508], [5.967, 3.695, 12.217], [6.619, 6.001, 9.909], [6.964, 4.978, 15.414], [6.15, 9.936, 8.32], [1.002, 10.329, 8.168], [7.546, 3.8, 11.799], [3.392, 6.002, 7.55], [3.493, 7.612, 7.827], [8.331, 4.407, 13.104], [0.441, 7.893, 5.874], [5.853, 1.203, 6.359], [0.282, 7.858, 7.515], [1.754, 5.787, 7.617], [6.083, 5.442, 6.816], [0.378, 5.538, 12.134], [5.44, 0.338, 10.823], [0.398, 6.431, 8.326], [9.341, 2.633, 6.297], [7.586, 4.747, 10.438], [3.63, 3.698, 10.917], [2.081, 8.043, 5.602], [0.166, 2.857, 7.199], [4.703, 9.292, 6.192], [2.815, 4.536, 9.797], [6.062, 10.117, 6.704], [10.09, 9.16, 5.292], [5.238, 5.753, 10.736], [6.029, 2.026, 8.819], [3.498, 5.07, 14.518], [9.2, 10.286, 6.068], [1.048, 9.542, 9.66], [1.442, 3.795, 9.388], [0.814, 9.682, 11.285], [9.614, 5.577, 7.73], [7.815, 7.467, 13.319], [4.704, 4.594, 11.75], [9.822, 2.324, 9.726], [6.267, 6.156, 8.259], [4.272, 6.344, 15.228], [4.55, 5.86, 6.349], [5.379, 8.436, 12.221], [10.116, 6.56, 5.362], [7.469, 5.895, 6.042], [5.995, 3.833, 6.82], [8.076, 2.392, 7.277], [6.354, 0.56, 9.486], [7.348, 9.744, 12.226], [9.087, 5.544, 6.153], [9.016, 1.288, 10.673], [3.85, 4.76, 8.52], [1.026, 8.074, 11.75], [2.402, 5.991, 10.469], [7.242, 7.363, 10.612], [0.995, 6.558, 11.124], [6.465, 2.39, 7.302], [8.184, 2.313, 11.637], [0.036, 6.664, 9.834], [8.243, 4.28, 14.763], [6.384, 4.788, 20.019], [8.188, 0.747, 19.575], [4.644, 0.471, 21.698], [8.136, 1.733, 23.277], [2.762, 1.7, 19.082], [9.827, 8.502, 18.459], [1.181, 5.864, 19.54], [6.382, 2.884, 23.706], [5.196, 2.019, 17.232], [6.514, 8.914, 17.858], [9.882, 4.319, 22.175], [8.052, 4.615, 18.036], [4.643, 5.721, 21.692], [9.889, 0.443, 23.651], [1.133, 0.477, 21.694], [4.638, 6.981, 23.274], [5.381, 7.167, 18.271], [2.858, 4.59, 20.017], [9.892, 8.134, 23.704], [8.139, 8.449, 21.891], [4.641, 8.448, 21.886], [6.472, 9.818, 19.8], [8.032, 2.053, 17.884], [4.637, 1.733, 23.277], [0.952, 9.845, 18.07], [4.479, 5.771, 19.56], [0.935, 4.83, 17.663], [0.723, 6.512, 16.209], [4.584, 9.77, 17.601], [1.134, 1.734, 23.276], [2.154, 7.899, 15.951], [1.133, 3.201, 21.884], [1.135, 6.984, 23.271], [2.878, 9.766, 20.044], [3.83, 3.652, 15.075], [8.283, 5.852, 19.623], [6.393, 0.443, 23.649], [4.636, 3.195, 21.882], [2.886, 5.691, 23.636], [9.889, 9.571, 22.178], [8.132, 5.727, 21.694], [2.885, 4.314, 22.172], [8.134, 3.2, 21.886], [1.128, 5.724, 21.691], [9.928, 4.547, 19.992], [0.038, 1.945, 16.634], [8.439, 10.026, 17.878], [8.736, 1.116, 16.155], [0.927, 7.272, 18.051], [2.886, 8.131, 23.702], [10.019, 1.789, 19.544], [6.403, 3.241, 18.315], [2.942, 7.041, 19.374], [6.387, 5.692, 23.65], [4.892, 4.673, 17.834], [6.386, 8.133, 23.708], [1.112, 0.645, 14.357], [6.392, 9.567, 22.18], [8.144, 0.476, 21.695], [1.209, 0.604, 19.59], [5.75, 6.085, 16.475], [6.385, 4.318, 22.176], [6.353, 1.934, 19.801], [9.884, 2.885, 23.704], [2.886, 0.442, 23.644], [8.138, 6.981, 23.278], [2.885, 2.883, 23.702], [6.964, 10.373, 15.864], [9.768, 9.793, 20.093], [1.138, 8.451, 21.88], [9.883, 5.693, 23.646], [2.889, 9.567, 22.177], [0.424, 4.291, 13.638], [3.333, 8.442, 13.842], [4.568, 0.624, 19.488], [9.746, 10.33, 14.874], [9.988, 0.174, 11.385], [7.916, 7.574, 18.637], [8.258, 8.659, 14.958], [4.936, 0.644, 15.68], [2.74, 8.658, 17.95], [9.969, 7.04, 19.931], [8.206, 2.696, 15.1], [1.674, 10.238, 12.597], [4.99, 0.129, 13.568], [2.813, 0.473, 15.337], [2.78, 2.998, 17.079], [9.647, 7.766, 16.292], [0.859, 2.383, 13.684], [6.668, 7.81, 16.118], [9.886, 3.372, 18.1]]}, "structure_after_r2SCAN": {"cell_angstrom": [10.5, 10.5, 29.0], "elements": "O O Si O O O O Si Si O O Si O O O Si O O Si Si Si O O Si O O O Si O O Si Si O O O O O Si Si O O O Si Si O O Si O O Si O O O O O O O O O Si O Si Si O O O O Si Si O O Si O Hf O Hf O Hf Hf O O Hf Hf O O O O Hf O O O O O O O Hf O Hf O Hf O Hf O O Hf O O Hf O O O Hf O Hf O O O O O Hf O O O Hf O O O O Hf Hf O Hf Hf Hf O O O Hf O O O O O Hf In Sr In O O O In In In O O O O O Sr O O O In", "tags": "0111010001010011100100100000110011000100101011101110101000011010111101111122111211212222112221121111121221112222222211111211121212211212222112221111111111111111111", "positions_angstrom": [[2.293, 9.936, 7.268], [7.966, 0.41, 9.716], [7.077, 8.062, 11.828], [3.947, 5.188, 12.822], [10.026, 10.475, 7.474], [9.789, 4.816, 14.921], [7.614, 9.796, 6.165], [3.198, 8.731, 6.674], [0.568, 2.601, 8.741], [2.124, 4.934, 14.729], [9.346, 1.275, 5.377], [5.711, 10.045, 12.172], [1.461, 1.271, 8.749], [9.196, 4.045, 5.508], [6.093, 3.653, 12.11], [6.675, 5.973, 9.83], [7.107, 5.212, 14.817], [6.15, 9.936, 8.32], [1.002, 10.329, 8.168], [7.634, 3.737, 11.582], [3.392, 6.002, 7.55], [3.493, 7.612, 7.827], [8.589, 4.421, 12.707], [0.441, 7.893, 5.874], [5.853, 1.203, 6.359], [0.282, 7.858, 7.515], [1.754, 5.787, 7.617], [6.083, 5.442, 6.816], [0.684, 5.886, 12.462], [5.478, 0.352, 10.778], [0.398, 6.431, 8.326], [9.341, 2.633, 6.297], [7.626, 4.676, 10.222], [3.734, 3.61, 10.818], [2.081, 8.043, 5.602], [0.166, 2.857, 7.199], [4.703, 9.292, 6.192], [2.846, 4.478, 9.787], [6.062, 10.117, 6.704], [10.09, 9.16, 5.292], [5.33, 5.726, 10.707], [6.029, 2.026, 8.819], [3.755, 4.819, 14.403], [9.2, 10.286, 6.068], [1.077, 9.544, 9.622], [1.445, 3.782, 9.408], [0.887, 9.728, 11.259], [9.614, 5.577, 7.73], [7.944, 7.287, 12.905], [4.811, 4.509, 11.65], [9.815, 2.317, 9.702], [6.267, 6.156, 8.259], [4.401, 6.171, 15.068], [4.55, 5.86, 6.349], [5.422, 8.378, 11.972], [10.116, 6.56, 5.362], [7.469, 5.895, 6.042], [5.995, 3.833, 6.82], [8.076, 2.392, 7.277], [6.386, 0.562, 9.456], [7.345, 9.697, 12.213], [9.087, 5.544, 6.153], [9.034, 1.22, 10.603], [3.85, 4.76, 8.52], [1.243, 8.13, 11.606], [2.472, 5.921, 10.488], [7.3, 7.386, 10.362], [1.119, 6.592, 11.13], [6.465, 2.39, 7.302], [8.132, 2.201, 11.525], [0.099, 6.549, 9.875], [8.316, 4.317, 14.345], [6.396, 4.914, 19.547], [8.2, 0.848, 19.076], [4.641, 0.567, 21.174], [8.133, 1.829, 22.752], [2.643, 1.833, 18.716], [9.827, 8.555, 17.905], [1.172, 5.925, 19.053], [6.379, 2.98, 23.181], [5.043, 2.024, 17.264], [6.446, 9.11, 17.305], [9.879, 4.414, 21.65], [7.905, 4.817, 17.45], [4.64, 5.816, 21.168], [9.886, 0.538, 23.127], [1.13, 0.572, 21.169], [4.635, 7.076, 22.75], [5.409, 7.308, 17.821], [2.87, 4.684, 19.484], [9.889, 8.229, 23.18], [8.136, 8.545, 21.366], [4.638, 8.543, 21.361], [6.442, 9.987, 19.232], [8.0, 2.202, 17.394], [4.634, 1.829, 22.753], [0.95, 9.892, 17.495], [4.482, 5.919, 19.062], [0.89, 4.844, 17.25], [0.805, 6.431, 15.758], [4.474, 9.805, 17.06], [1.131, 1.829, 22.751], [2.148, 7.826, 15.393], [1.13, 3.296, 21.36], [1.132, 7.08, 22.746], [2.866, 9.85, 19.522], [4.289, 3.398, 14.838], [8.268, 5.985, 19.107], [6.39, 0.538, 23.124], [4.633, 3.29, 21.358], [2.882, 5.787, 23.112], [9.886, 9.666, 21.653], [8.129, 5.822, 21.169], [2.882, 4.41, 21.647], [8.13, 3.295, 21.362], [1.125, 5.82, 21.166], [9.852, 4.633, 19.442], [-0.095, 1.931, 15.912], [8.445, 10.124, 17.329], [8.44, 1.109, 15.661], [0.965, 7.299, 17.542], [2.883, 8.227, 23.178], [10.031, 1.873, 18.911], [6.385, 3.339, 18.017], [2.924, 7.135, 18.904], [6.384, 5.787, 23.126], [4.938, 4.771, 17.41], [6.383, 8.228, 23.183], [0.933, 0.822, 14.37], [6.389, 9.662, 21.655], [8.141, 0.571, 21.171], [1.163, 0.641, 19.074], [6.027, 6.149, 16.15], [6.382, 4.414, 21.652], [6.56, 2.102, 19.514], [9.881, 2.98, 23.18], [2.883, 0.537, 23.12], [8.135, 7.076, 22.754], [2.882, 2.978, 23.178], [6.634, 10.688, 15.668], [9.771, 9.875, 19.555], [1.135, 8.546, 21.356], [9.88, 5.788, 23.122], [2.886, 9.662, 21.653], [0.593, 4.148, 13.375], [3.321, 8.3, 13.42], [4.509, 0.747, 18.971], [9.521, 10.288, 14.501], [9.984, 0.1, 11.295], [7.905, 7.697, 18.094], [8.428, 8.481, 14.477], [4.721, 0.997, 15.357], [2.736, 8.7, 17.461], [9.965, 7.137, 19.399], [8.013, 2.762, 14.645], [1.638, 10.26, 12.613], [4.842, 0.004, 13.407], [2.647, 0.954, 15.267], [2.829, 3.224, 16.853], [9.703, 7.65, 15.842], [0.799, 2.264, 13.118], [6.718, 7.978, 15.591], [9.807, 3.447, 17.48]]}, "run_times": ["melt and quench of 2 cells with the learned potential PET-MAD, 64 runs (163 atoms): 2,027 to 4,912 s each on 4 vCPUs (AMD EPYC, Intel Xeon).", "r²SCAN relaxation, 127 runs (163 atoms): 136 to 1,043 s each on 16 vCPUs (AMD EPYC, Intel Xeon).", "HSE06 single point, 4 runs (163 atoms): 420 to 833 s each on 16 vCPUs (AMD EPYC, Intel Xeon)."]}